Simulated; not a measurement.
{"formula": "V2Pd6Au", "space_group": "Fmmm", "property": "magnetic ground state among collinear orders", "method": {"name": "r²SCAN", "program": "dft", "known_error": "On metals of V to Ni other than oxides and halides in our tests, it told rightly whether a magnet has a net moment or is an antiferromagnet in 82 of 96, made strong magnets' net moments 14% too large on average, and gave moments to 13 of 22 that have no magnetic order. Its competing phases and elements may have used any of our builds. Put on one zero, their energies agreed within 0.13 meV per atom in nine of ten, but about one magnetic run in fifty ended in another state."}, "notes": ["The moments are spins alone, and a site's is that within a sphere whose radius is about 0.4 of its atom's shortest bond.", "The values with spin–orbit coupling rest on a further run, with no atom moved and the spins started along c. All the others leave it out.", "Plain r²SCAN's moments in the antiferromagnetic metals that we tested were about right where the measured ones are large, but 1 to 2 μB too high where those are about 2 μB or less. Plain r²SCAN also gives moments, small or large, to many metals that have no magnetic order."], "caution": "Some of these results are doubtful; see the notes after them.", "structure": {"cell": {"a": 3.966, "b": 11.474, "c": 11.873}, "sites": [["V", "8i", 0, 0, 0.3348], ["Pd", "8h", 0, 0.3339, 0], ["Pd", "16m", 0, 0.16, 0.1706], ["Au", "4a", 0, 0, 0]], "relaxed_in": "r²SCAN", "starting_structure": "a calculated one from the Alexandria database"}, "values": {"magnetic_order": "antiferromagnetic", "kind_of_order_is_decided_in_this_method": true, "net_moment_μB_per_formula_unit": 0.0, "site_moments_μB": {"V": [1.72, -1.72]}, "with_spin_orbit": {"sizes_of_spin_moments_μB": {"V": 1.71}}, "without_it_on_the_same_k_points": {"sizes_of_spin_moments_μB": {"V": 1.71}}, "list_of_orders": [{"order": "the ground state's order (spins opposed in all of the V–V pairs at 2.84 Å, none at 3.92 Å and 2/3 at 6.03 Å)", "energy_meV_per_magnetic_atom": -38}, {"order": "spins opposed in all of the V–V pairs at 2.84 Å, none at 3.92 Å and 1/3 at 6.03 Å", "energy_meV_per_magnetic_atom": -36}, {"order": "spins opposed in half of the V–V pairs at 2.84 Å, all at 3.92 Å and half at 6.03 Å", "energy_meV_per_magnetic_atom": -32}, {"order": "spins opposed in all of the V–V pairs at 2.84 Å, all at 3.92 Å and 2/3 at 6.03 Å", "energy_meV_per_magnetic_atom": -31}, {"order": "parallel spins", "energy_meV_per_magnetic_atom": 0}]}, "ground_state": {"method": "r²SCAN", "program": "dft", "energy_above_hull_meV_per_atom": 16}, "notes_on_the_results": {"notes": ["By their coarse meshes of k-points, the list's energies can be several meV off.", "Spins are opposed in all of the V–V pairs at 2.83 Å and in none at 3.92 Å. The spins form alternating (100) layers, 2.0 Å apart.", "This is the lowest state found from 11 collinear starts. The list's distances and energies, per V, are from rougher runs with fewer k-points, on the structure relaxed from parallel spins. With the two compared states relaxed and with the full k-points, this state lies 45 meV per V below parallel spins. The list leaves out further states, from −27 up."]}}